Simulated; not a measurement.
{"formula": "Sr2Ti2O5", "space_group": "Pbam", "property": "altermagnetism and spin splitting", "method": {"name": "r²SCAN+U (U = 1.4 eV on Ti)", "program": "dft", "known_error": "Its classing of a given order agreed with a second analysis for all 137 antiferromagnets in our tests, so it is as sure as the calculated order and structure."}, "notes": ["These values belong to the calculated collinear order, which may well not be the real one, and another order would have others.", "The remaining notes are on the crystal's structure and ground state.", "r²SCAN+U can choose the wrong magnetic order, or give one to a crystal that really has none.", "A U can give moments to a compound with one d electron that really has none, as it does the metal SrVO₃, and VO₂, whose ions really pair."], "caution": "The crystal's structure or ground state is in some doubt; see the notes after the results.", "values": {"is_altermagnet": false, "largest_spin_moment_within_a_sphere_μB": 0.46, "best_other_order_less_best_altermagnet_meV_per_magnetic_atom": -54}, "structure": {"cell": {"a": 5.559, "b": 11.06, "c": 3.873}, "sites": [["Sr", "4g", 0.2227, 0.1302, 0], ["Ti", "4h", 0.2352, 0.377, 0.5], ["O", "2b", 0, 0, 0.5], ["O", "4g", 0.202, 0.3939, 0], ["O", "4h", 0.0411, 0.742, 0.5]], "relaxed_in": "r²SCAN+U (U = 1.4 eV on Ti)", "starting_structure": "a calculated one from the Open Quantum Materials Database"}, "ground_state": {"method": "r²SCAN+U", "program": "dft", "energy_above_hull_meV_per_atom": 71, "magnetic_order": "antiferromagnetic"}, "notes_on_the_results": {"notes": ["In the calculated order, spins are parallel out to 3.77 Å, and opposed in all of the Ti–Ti pairs at 3.87 Å and in none at 3.95 Å. The real crystal's pattern can be another.", "It isn't an altermagnet, since a translation takes one spin's atoms to the other's, which makes the two spins' bands the same at every k-point. Of the orders that were searched, the best altermagnet lies 54 meV per Ti higher. That compares the best order of each sort on the structure and k-points of the search's rougher runs, and so leaves out what each gains by relaxing.", "The remaining notes are on the crystal's structure and ground state.", "Another structure of this formula, one from the Materials Project in space group Cm, lies 8 meV per atom below the crystal.", "The lowest calculated mixture of competing phases rests on the fitted energy of Ti, with which that metal's compounds are usually off by 0.1 eV for each of its atoms, and seldom by over 0.3. Alloys and other metal-rich compounds of Ti are left out in r²SCAN+U, and one of them might lower the mixture.", "The crystal comes out as a metal with its U, which suits insulators: a U favours moments, and an order of charges or orbitals that would open a gap can be missed."]}}